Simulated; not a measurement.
{"formula": "Pd5In6", "space_group": "Immm", "property": "orbital make-up of the electronic states", "method": {"name": "r²SCAN, with Löwdin's projections of the states", "program": "our DFT code", "known_error": "In our tests on 61 crystals, our DFT code and VASP agreed within 0.05 eV on a centre and 1 point on a share nine times in ten, but another choice of orbitals often changes a share by 10 to 60% of itself, and typically moves a centre by 0.1 eV, or by 0.3 for an early metal's d and 0.7 for a metal's p."}, "notes": ["Our DFT code projects the states on free atoms' orbitals, made orthogonal by Löwdin's method, and our own script averages over energy, so counts and shares are approximate.", "A shell's centre is the mean energy of the middle 80% of its filled states, over all its element's atoms, and its marks are the means around their 10% and 90% points. Its count includes its share of the bonds, so a formally empty shell has one too.", "Energies are from the Fermi level, and states are counted down to −12 eV, or −17 for In 5s and In 5p. A shell may have gaps between its marks, so its centre is a mean and needn't be a level. Weight in a distant band can pull a mark far out, and the centre too.", "Densities of states are of both spins, and are converged to about 5%, except beside narrow peaks and in dips. Those at the Fermi level are averaged over about 0.1 eV, so beside a steep edge they take in its tail.", "The rest of the states lies in shells that aren't named, such as most elements' outer s, or in no orbital, as between the atoms. Most metals' empty p shells aren't projected on, so their neighbours' counts and shares take in part of that weight.", "These states are calculated without spin–orbit coupling, which would split In 5p."], "values": {"filled_shells": {"Pd 4d": {"electrons_per_atom": 9.4, "centre_eV": -3.39, "lower_mark_eV": -4.9, "upper_mark_eV": -2.0}, "In 5s": {"electrons_per_atom": 1.0, "centre_eV": -6.51, "lower_mark_eV": -8.9, "upper_mark_eV": -2.0}, "In 5p": {"electrons_per_atom": 2.0, "centre_eV": -3.73, "lower_mark_eV": -7.6, "upper_mark_eV": -0.6}}, "states_at_the_fermi_level_per_eV_per_atom": 0.29, "mean_states_per_eV_per_atom_in_ranges_from_the_fermi_level": {"−1.5 to 0 eV": 0.4, "−0.3 to 0 eV": 0.33, "0 to 0.3 eV": 0.29, "0 to 1.5 eV": 0.26}, "shares_at_the_fermi_level_percent": {"In 5p": 52, "Pd 4d": 28, "In 5s": 12, "the rest": 7}, "states_at_the_fermi_level_per_eV_per_atom_of_its_element": {"Pd 4d": 0.18, "In 5s": 0.066, "In 5p": 0.28}}, "structure": {"cell": {"a": 4.565, "b": 6.582, "c": 13.592}, "sites": [["Pd", "2a", 0, 0, 0], ["Pd", "4i", 0, 0, 0.3304], ["Pd", "4j", 0.5, 0, 0.1683], ["In", "4h", 0, 0.2379, 0.5], ["In", "8l", 0, 0.2554, 0.1619]], "relaxed_in": "r²SCAN", "starting_structure": "a calculated one from the Alexandria database"}, "ground_state": {"method": "r²SCAN", "program": "our DFT code", "energy_above_hull_meV_per_atom": 22, "magnetic_order": "none"}, "notes_on_the_results": {"notes": ["Within 1.5 eV of the Fermi level the density of states, per eV and atom and averaged over about 0.1 eV, is highest (0.51) at −1.35 eV. It stays above half of that from −1.83 to +0.72 eV, which reaches beyond those 1.5 eV. Within 1.5 eV of the Fermi level it is lowest (0.22) at +1.15 eV."]}, "run_times": {"this_property": ["Our DFT code, r²SCAN single point with density of states (11 atoms, 8×8×8 k-mesh, 15×15×15 k-mesh for the density of states): 52 s on 16 vCPUs (AMD EPYC)."]}}